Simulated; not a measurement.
{"formula": "Cu2ZnGeTe3S", "space_group": "Cm", "property": "effective masses", "method": {"name": "HSE06 with spin–orbit coupling and without phonons, as the bare bands' conductivity masses, averaged over each edge's carriers at 300 K", "program": "dft"}, "notes": ["Coordinates of k are in the reciprocal axes of the conventional cell.", "The remaining notes are on the crystal's structure and ground state.", "r²SCAN+rVV10 puts Cu's and Ag's filled d levels too high, so such a compound's gap is typically 0.6 to 1.1 eV too narrow, and can close."], "caution": "Some of these results are doubtful; see the notes after them.", "structure": {"cell": {"a": 8.185, "b": 8.263, "c": 7.051, "beta": 124.96}, "sites": [["Cu", "4b", 0, 0.2235, 0], ["Zn", "2a", 0.4655, 0, 0.4591], ["Ge", "2a", 0.0059, 0, 0.4673], ["Te", "2a", 0.613, 0, 0.2034], ["Te", "4b", 0.1221, 0.2503, 0.7407], ["S", "2a", 0.112, 0, 0.2246]], "relaxed_in": "r²SCAN+rVV10", "starting_structure": "a calculated one from the Open Quantum Materials Database"}, "values": {"electron_mass_mₑ": 0.26, "electron_mass_in_the_lightest_direction_mₑ": 0.21, "electron_mass_in_the_heaviest_direction_mₑ": 0.31, "electron_density_of_states_mass_mₑ": 0.24, "effective_density_of_conduction_states_at_300_K_per_cm3": 3e+18, "hole_mass_mₑ": 0.37, "hole_mass_in_the_lightest_direction_mₑ": 0.18, "hole_mass_in_the_heaviest_direction_mₑ": 1.5, "hole_density_of_states_mass_mₑ": 0.38, "effective_density_of_valence_states_at_300_K_per_cm3": 6e+18}, "ground_state": {"method": "r²SCAN+rVV10", "program": "dft", "energy_above_hull_meV_per_atom": 61, "magnetic_order": "none"}, "notes_on_the_results": {"notes": ["Electrons at 300 K, from the DFT code's levels in HSE06, with spin–orbit coupling. The sums are on a k-mesh of 28,800 points, calculated only where there are carriers. HSE06's levels were found at 253 distinct points, and give a gap of 0.38 eV. The electrons lie in one valley at the zone-boundary point k = (1, 0, −0.5). Another minimum is 0.20 eV further from the gap, in one valley at Γ.", "Over all their valleys, the conductivity mass is 0.21 mₑ at 20° from a and 0.31 across that direction, with a harmonic mean of 0.26. The density-of-states mass is 0.24 mₑ, and so the complexity factor is 0.9, which is that mass over the conductivity mass's harmonic mean in all three directions, both unrounded, to the power 3/2. Among the calculated states within 0.1 eV of the edge, the next band lies at least 1.98 eV higher at the same wavevector.", "By our limits, HSE06 was made self-consistent on a thinned k-mesh here. In our tests such a mesh left light masses up to 7% off where the direct gap was under 0.8 eV.", "The least direct gap is only 0.59 eV. Light masses often go nearly as that gap, and then share HSE06's error in it. Their mean at 300 K can be well above the mass at the edge itself.", "Holes at 300 K, from the DFT code's levels in HSE06, with spin–orbit coupling. The sums are on a k-mesh of 48,384 points, calculated only where there are carriers. HSE06's levels were found at 649 distinct points, and give a gap of 0.38 eV. The holes lie in one valley at Γ.", "Over all their valleys, the conductivity mass is 0.18 mₑ at 10° from a, 0.53 at 10° from the normal to the ab plane and 1.53 along b, with a harmonic mean of 0.37. The density-of-states mass is 0.38 mₑ, and so the complexity factor is 1.0, which is that mass over the conductivity mass's harmonic mean in all three directions, both unrounded, to the power 3/2. Among the calculated states within 0.1 eV of the edge, the next band lies at least 0.06 eV lower at the same wavevector. At the centre of the edge's valley, the two are 0.15 eV apart.", "The first two levels, usually one band's two spins, part away from the valley's centre, which puts the edge itself off that centre and 0.02 eV nearer the gap. The distance to the next band is taken from their mean.", "These values aren't quite converged: between two k-meshes the masses differ by up to 6%, and the complexity factors by up to 0%."], "on_the_method": {"known_error": "We have no test on so narrow a gap, and in our tests on 15 crystals without moments and with gaps over 1 eV, HSE06's electron masses were typically 10% from the measured ones, while holes' are less sure."}}, "run_times": {"this_property": ["HSE06 single point with band energies, 2 runs (8 atoms, 75 k-points): 38 s (bands at 3 k-points) and 50 s (bands at 5 k-points) on 16 vCPUs.", "HSE06 single point (8 atoms, 75 k-points): 2.0 min on 16 vCPUs (Intel Xeon).", "r²SCAN single point with band energies, 2 runs (8 atoms, 32 k-points, bands at 88 k-points): 21 to 23 s each on 4 vCPUs (AMD EPYC).", "HSE06+SOC single point with band energies, 87 runs (8 atoms, 36 k-points): from 2.9 min (bands at 1 k-point) to 14 min (bands at 11 k-points) on 16 vCPUs, summing to 8.5 h.", "Together these used 137 vCPU-hours."]}}